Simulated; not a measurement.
{"formula": "LiBa4U3O12", "space_group": "Im-3m", "property": "effective masses", "method": {"name": "r²SCAN+U without spin–orbit coupling or phonons, as the bare bands' conductivity masses, averaged over each edge's carriers at 300 K", "program": "The DFT code and BoltzTraP2 26.3.1"}, "notes": ["The distance to the next band is the least at one k-point, among the states within 0.1 eV of the edge.", "The moments are held in their order, which a real crystal may have lost at 300 K. Another order, even of nearly the same energy, can halve or double a heavy mass.", "Values are capped at 50 mₑ. A heavier mass is only rough, and the interpolation's noise can make it far too light.", "The calculated cell is nearly 8 copies of a smaller one. That folds the bands, so the next band can be the same one, brought from another wavevector.", "These masses can depend strongly on the U, and with the same U two codes differed by a quarter in one of our tests. Real carriers in such a crystal may hop as small polarons, which are left out.", "In reality an actinide's 5f bands are much changed by spin–orbit coupling and by correlation, which are left out, so the figures for any edge that is made of them are only a rough guide.", "The remaining notes are on the crystal's structure and ground state.", "The ground state's moments on uranium are the spins alone, without the orbital moments that spin–orbit coupling brings. The real moments on uranium, and their order, may be quite different, or they may vanish.", "In our tests on UO₂, CeO₂ and CeF₃, the gap in r²SCAN+U was about 1 to 3 eV too narrow (against the measured gaps in Chen and Kaltsoyannis, J. Phys. Chem. C 126, 11426, 2022; Lukens et al., Chemical Science, 2023; and Itoh et al., Journal of Luminescence, 2009).", "With spin–orbit coupling a gap in r²SCAN+U is usually too narrow, so it needn't be nearer the real one than the gap without.", "r²SCAN+U can choose the wrong magnetic order, or give one to a crystal that really has none."], "caution": "Some of these results are doubtful; see the notes after them.", "structure": {"cell": {"a": 8.721}, "sites": [["Li", "2a", 0, 0, 0], ["Ba", "8c", 0.25, 0.25, 0.25], ["U", "6b", 0, 0.5, 0.5], ["O", "12d", 0.25, 0, 0.5], ["O", "12e", 0.2665, 0, 0]], "relaxed_in": "r²SCAN+U (U = 1 eV on uranium)", "starting_structure": "a calculated one from the Alexandria database"}, "values": {"electron_mass_mₑ": 6.1, "electron_density_of_states_mass_mₑ": 10, "effective_density_of_conduction_states_at_300_K_per_cm3": 8e+20, "distance_to_the_next_conduction_band_of_its_spin_eV": 0.0, "hole_mass_mₑ": "over 50", "hole_density_of_states_mass_mₑ": 45, "effective_density_of_valence_states_at_300_K_per_cm3": 7.7e+21, "distance_to_the_next_valence_band_of_its_spin_eV": 0.0}, "ground_state": {"method": "r²SCAN+U", "program": "dft", "energy_above_hull_meV_per_atom": 8, "magnetic_order": "antiferromagnetic"}, "notes_on_the_results": {"notes": ["Three bands of one spin meet at the conduction bottom, to within 5 meV.", "Holes: 1600 mₑ in all directions. Their density-of-states mass, with all bands and valleys, is 45.4 mₑ. Two bands of one spin meet at the edge, to within 5 meV.", "The remaining notes are on the crystal's structure and ground state.", "The crystal lies 8 meV per atom above another structure of this formula, one built by analogy with a form of LiBa₄Ta₃O₁₂, in space group P6_3mc.", "One compound that might be among its lowest competing phases, Ba₁₇U₁₁O₄₂ (from the Materials Project, space group P-1, with 70 atoms in its primitive cell), went uncalculated, so the energy above the hull may be too low.", "The ground state's band edges weren't searched for again with spin–orbit coupling, so its gap with that may be too wide."], "on_the_method": {"known_error": "We have no test on magnets or on bands as narrow as its electrons' and holes', whose masses depend strongly on the functional and the U, and whose real carriers often hop as small polarons."}}, "run_times": {"this_property": ["r²SCAN+U single point with band energies, 6 runs (40 atoms, 54 k-points, spin-polarised): from 74 s (bands at 10 k-points) to 5.5 min (bands at 160 k-points) on 16 vCPUs, summing to 20 min.", "BoltzTraP2, band interpolation and Boltzmann transport (40 atoms, 30 bands, 38 irreducible k-points): 4 s on 4 vCPUs (AMD EPYC).", "Together these used 5.2 vCPU-hours."]}}